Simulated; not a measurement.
{"formula": "Ba4Ta2O9", "space_group": "P6_3/m", "property": "effective masses", "method": {"name": "r²SCAN without spin–orbit coupling or phonons, as the bare bands' conductivity masses, averaged over each edge's carriers at 300 K", "program": "The DFT code and BoltzTraP2 26.3.1"}, "notes": ["A carrier's mass is the harmonic mean over directions.", "The distance to the next band is the least at one k-point, among the states within 0.1 eV of the edge.", "The remaining notes are on the crystal's structure and ground state.", "In a wide-gap oxide of Ti, V, Nb, Ta, Mo or W, the gap in r²SCAN is typically 0 to 15% below the measured edge of absorption, by our tests."], "caution": "Some of these results are doubtful; see the notes after them.", "structure": {"cell": {"a": 6.095, "c": 16.527}, "sites": [["Ba", "2a", 0, 0, 0.25], ["Ba", "2b", 0, 0, 0], ["Ba", "4f", "1/3", "2/3", 0.1336], ["Ta", "4f", "1/3", "2/3", 0.6596], ["O", "6h", 0.4738, 0.046, 0.25], ["O", "12i", 0.109, 0.3562, 0.6084]], "relaxed_in": "r²SCAN", "starting_structure": "a calculated one from the Materials Project"}, "values": {"electron_mass_mₑ": 1.0, "electron_masses_by_direction_mₑ": {"in the ab plane": 1.0, "along c": 1.0}, "electron_density_of_states_mass_mₑ": 2.4, "effective_density_of_conduction_states_at_300_K_per_cm3": 9e+19, "conduction_bottom_at": "M", "distance_to_the_next_conduction_band_eV": 0.08, "hole_mass_mₑ": 6.5, "hole_masses_by_direction_mₑ": {"in the ab plane": 6.7, "along c": 6.2}, "hole_density_of_states_mass_mₑ": 13, "effective_density_of_valence_states_at_300_K_per_cm3": 1.2e+21, "valence_top_at": "M", "distance_to_the_next_valence_band_eV": 0.0}, "ground_state": {"method": "r²SCAN", "program": "dft", "energy_above_hull_meV_per_atom": 0, "magnetic_order": "none"}, "notes_on_the_results": {"notes": ["HSE06 puts the conduction bottom at Γ, so the electrons' masses may differ from these."], "on_the_method": {"known_error": "We have no test on bands as narrow as its holes', whose masses depend strongly on the functional, and whose real carriers often hop as small polarons, while in our tests the electrons' masses of 12 semiconductors were 8% off HSE06's."}}, "run_times": {"this_property": ["r²SCAN single point with band energies, 6 runs (30 atoms, 32 k-points): from 7 s (bands at 18 k-points) to 66 s (bands at 320 k-points) on 16 vCPUs (AMD EPYC), summing to 3.9 min.", "r²SCAN single point with band energies (30 atoms, 32 k-points, bands at 1 k-point): 13 s on 4 vCPUs (AMD EPYC).", "BoltzTraP2, band interpolation and Boltzmann transport (30 atoms, 19 bands, 509 irreducible k-points): 27 s on 4 vCPUs (AMD EPYC).", "Together these used 66 vCPU-minutes."]}}